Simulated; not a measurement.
{"material": "amorphous Ni₆₆B₁₅P₁₁Si₈", "nominal_atomic_percent": {"B": 15.0, "Ni": 66.0, "P": 11.0, "Si": 8.0}, "how_its_cells_were_made": "The learned potential PET-MAD-S 1.6 cooled 6 melts of about 100 atoms (starting temperature 2400 to 2700 K) at 67 to 73 K/ps, with its pressure corrected to DFT's, to 45% of their starting temperature, and then to 300 K in a few ps. VASP, in r²SCAN at one k-point, without spin, then relaxed each glass's atoms and volume at 0 K. So fast a quench leaves more disorder than a real glass has, and the composition may really crystallise or unmix.", "cell": "Number 2 of 6. One cell's values scatter about the glass's.", "atoms_in_the_cell": {"B": 15, "Ni": 66, "P": 11, "Si": 8}, "structure": {"method": "A learned potential's quench, relaxed in r²SCAN by VASP.", "cubic_cell_side_angstrom": 10.062, "positions_angstrom": {"B": [[2.34, 0.58, 3.11], [7.47, 9.63, 5.9], [3.17, 8.09, 4.12], [6.34, 6.11, 2.25], [3.23, 9.68, 0.08], [0.64, 1.58, 0.44], [7.59, 1.71, 8.66], [9.64, 1.91, 3.74], [8.17, 8.14, 6.65], [0.74, 8.61, 1.9], [8.16, 4.43, 6.67], [4.81, 1.7, 1.32], [9.71, 3.66, 3.95], [2.94, 7.87, 0.15], [10.02, 0.28, 4.15]], "Ni": [[9.12, 2.73, 9.75], [6.46, 0.77, 2.7], [4.18, 1.38, 3.24], [4.46, 8.25, 5.64], [7.55, 6.25, 6.85], [5.68, 3.23, 2.29], [2.99, 3.55, 2.66], [4.81, 4.39, 4.32], [8.59, 0.11, 7.5], [1.25, 9.57, 0.12], [2.9, 8.93, 2.02], [5.05, 6.86, 3.58], [6.58, 10.06, 9.02], [7.03, 5.31, 4.13], [6.29, 8.42, 7.2], [9.54, 8.95, 5.46], [5.85, 5.04, 0.5], [9.9, 7.14, 7.0], [1.66, 3.31, 0.04], [9.06, 0.39, 9.82], [4.38, 8.49, 8.92], [5.69, 2.31, 8.19], [3.24, 5.78, 9.33], [0.4, 2.95, 2.09], [5.51, 6.24, 8.23], [1.81, 7.7, 8.57], [8.24, 8.03, 8.66], [8.89, 9.0, 3.02], [9.35, 5.25, 5.26], [9.78, 4.94, 0.28], [1.33, 8.89, 3.81], [1.21, 3.48, 6.41], [7.79, 6.32, 0.85], [3.06, 2.63, 8.1], [0.28, 6.9, 2.93], [9.04, 4.94, 2.6], [8.02, 2.74, 2.81], [4.32, 2.26, 5.84], [7.37, 4.15, 8.64], [5.1, 9.66, 1.08], [2.73, 10.01, 8.0], [1.27, 4.83, 3.97], [6.65, 8.15, 2.17], [1.31, 6.98, 0.72], [3.09, 0.14, 5.01], [6.76, 1.91, 0.49], [8.34, 3.09, 5.23], [0.51, 0.56, 2.22], [5.69, 0.19, 5.03], [9.72, 4.84, 7.89], [9.2, 8.22, 0.8], [2.65, 1.31, 1.23], [4.3, 1.07, 9.49], [2.0, 8.28, 6.14], [3.74, 4.69, 6.94], [3.09, 6.22, 5.08], [2.77, 6.54, 2.66], [7.0, 1.53, 6.54], [0.06, 1.28, 5.94], [6.22, 4.08, 6.39], [4.06, 3.33, 0.39], [1.63, 2.11, 4.21], [7.06, 7.94, 4.84], [0.76, 1.48, 8.41], [8.1, 0.77, 4.47], [4.58, 7.12, 1.02]], "P": [[8.18, 6.89, 3.2], [4.92, 9.14, 3.3], [9.88, 6.75, 9.18], [7.65, 9.89, 1.2], [5.01, 4.2, 8.67], [2.17, 1.43, 6.49], [4.41, 5.12, 2.15], [2.89, 3.87, 5.01], [0.85, 6.81, 5.06], [1.79, 4.47, 8.31], [7.76, 3.97, 0.96]], "Si": [[6.36, 7.79, 9.78], [3.5, 6.98, 7.29], [6.24, 2.48, 4.43], [0.55, 9.34, 7.66], [1.42, 4.96, 1.7], [4.89, 0.26, 7.23], [5.52, 6.21, 5.79], [9.03, 2.63, 7.43]]}}, "density": {"method": "The volume that VASP's r²SCAN gave after the learned potential's quench.", "known_error": "Against 31 measured amorphous metals it was 3% high on average, and its root-mean-square error in a change was 9%.", "g_per_cm3": 7.5}, "resistivity": {"method": "Calculated by the Kubo–Greenwood formula, in r²SCAN without spin, by our plane-wave PAW DFT code, at 500 eV on a shifted 3×3×3 mesh. The formula's delta function is broadened to a half-width of 0.1 eV at 1/e of its height. The conductivity is averaged over the axes. The structure is VASP's relaxed one, with no thermal motion, so the temperature enters only by the Fermi function. Spin–orbit coupling, localisation beyond the cell, and a real sample's impurities, voids and surfaces are left out.", "known_error": "It narrowly missed our bar on 93 measured amorphous metals with under 40% of Mn, Fe and Co. It was about 10% low on average, and the root-mean-square error of the logarithm was 26% (32% among films), against 53% for one constant. By a split made afterwards, the 71 that are based on transition metals give 21% against 28%, with 83% of clearly different pairs in the right order, where our bar is 85%. All ten that measure over 300 µΩ cm came out at 0.4 to 0.7 of that. Only one of the 93 held nitrogen, and none was a boride or phosphide of an early transition metal.", "at_300_k_microohm_cm": 174.0, "at_other_broadenings_microohm_cm": {"0.05 eV": 188.0, "0.2 eV": 161.0, "0.4 eV": 160.0}, "notes_on_the_results": {"cautions": ["Among the checked alloys that were calculated at 100 to 200 µΩ cm, one constant did as well as this method (22%), so a small difference from another such alloy may not be real."]}}, "density_of_states": {"method": "Our sums over the same levels, in r²SCAN without spin, by our plane-wave PAW DFT code, each broadened by exp(−x²/s²) with s = 0.15 eV, and counting both spins.", "known_error": "It wasn't checked against measurements. A measured Sommerfeld coefficient is larger than the bare one, by the electrons' coupling to vibrations and spins.", "at_the_fermi_level_per_ev_and_atom": 0.45}, "run_times": ["r²SCAN ground state and Kubo–Greenwood sums in our DFT code (100 atoms): 159 s on 16 vCPUs (AMD EPYC)."]}